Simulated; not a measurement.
{"material": "amorphous Sb₃₇Ge₃₀Se₃₃", "nominal_atomic_percent": {"Ge": 30.0, "Sb": 37.0, "Se": 33.0}, "how_its_cells_were_made": "A learned potential (a NEP) cooled 6 melts of about 100 atoms (starting temperature 1200 K) at 0.7 K/ps, under 0.3 GPa, and another, PET-MAD, annealed them. VASP, in r²SCAN+rVV10 without spin, then relaxed each glass's atoms and volume at 0 K. The melts were cooled under a load, which was chosen to bring six trial glasses near their measured densities. So fast a quench leaves more disorder than a real glass has, and the composition may really crystallise or unmix.", "cells": 6, "density": {"method": "The volume that VASP's r²SCAN+rVV10 gave after the learned potential's quench.", "known_error": "It was about 4% under the measured density in 32 chalcogenide glasses and films.", "g_per_cm3": 5.33}, "thermal_conductivity": {"method": "Calculated by the harmonic theory of Allen and Feldman, in r²SCAN+rVV10 without spin, by our plane-wave PAW DFT code. That relaxed each cell's atoms again at its volume, to 0.003 eV/Å, and found its force constants by perturbation theory, at 300 eV and Γ. They were interpolated to 4×4×4 wavevectors, with the long-ranged forces of the Born charges. Those forces are left out in cells 1, 2, 4, 5 and 6, where the filled and empty levels at that k-point, which may be a defect's, lie within 0.5 eV, and the levels there are smeared by 0.05 eV. A mode's diffusivity sums its couplings to the others by the heat flux, and we gave that sum's delta function a Gaussian's standard deviation of 0.35 to 0.4 meV, which is four spacings of the lower half of the modes. The modes have Bose–Einstein statistics, and the structure is frozen at every temperature. Anharmonicity, the long free paths of sound waves, any electrons' heat and a film's interfaces are left out.", "known_error": "It usually reads low, and it failed its check on changes. For about 35 chalcogenide glasses and films at room temperature, it gave a median of about 0.75 of the measured value, and 0.6 to 1.15 for eight in ten. Most bulk selenides read about 0.7, as did Ge₂Sb₂Te₅, the best-measured film, while one laboratory's films and two Te-rich glasses mostly read high. It followed the changes among bulk Ge–Ga–Se glasses, but among like tellurides it did worse than assuming none. Other temperatures are unchecked, and many such glasses soften or crystallise below 600 K.", "numerical_tests": "In tests on about ten chalcogenide cells, another k-point moved the value at 300 K by up to 4%, and the recommended 500 eV by about 1% at most. Leaving out the Born charges' forces lowered it by 2 to 6%. VASP's force constants, with our own sum, gave 7% more in one cell. Twice the atoms moved GeSe₂'s by −1 ± 3%.", "cautions": ["Some of these results are doubtful; see the notes after them."], "at_300_k_w_per_m_k": 0.168, "its_standard_error_over_the_cells": 0.003, "by_cell_at_300_k_w_per_m_k": {"1": 0.171, "2": 0.178, "3": 0.166, "4": 0.164, "5": 0.168, "6": 0.159}, "thermal_diffusivity_at_300_k_mm2_per_s": 0.122, "by_temperature_w_per_m_k": {"100 K": 0.154, "150 K": 0.162, "200 K": 0.165, "250 K": 0.167, "300 K": 0.168, "400 K": 0.168, "500 K": 0.169, "600 K": 0.169}, "notes_on_the_results": {"cautions": ["In cell 4, some interpolated modes away from Γ are imaginary, and are left out."]}}, "minimum_thermal_conductivity": {"method": "Cahill and Pohl's formula, for comparison, with the speeds of sound from Voigt's averages of VASP's r²SCAN+rVV10 elastic constants. For those a learned potential proposed how the ions follow a strain.", "known_error": "It reads high. For about 35 chalcogenides, the value at 300 K was a median 1.3 times the measured one, and 1.1 to 2.1 for eight in ten. Such cells' Young's moduli average about 14% under the measured ones, so the speeds are probably a little low.", "longitudinal_and_transverse_speeds_km_per_s": [2.71, 1.47], "at_300_k_w_per_m_k": 0.33, "at_high_temperature_w_per_m_k": 0.33}, "thermodynamics": {"method": "Our harmonic sums over the same r²SCAN+rVV10 modes of our DFT code, at constant volume.", "known_error": "They weren't checked against measurements. They leave out anharmonicity, expansion, the glass transition and the configurational entropy.", "heat_capacity_j_per_g_k": {"100 K": 0.198, "150 K": 0.23, "200 K": 0.245, "250 K": 0.253, "300 K": 0.258, "400 K": 0.262, "500 K": 0.264, "600 K": 0.266}, "vibrational_entropy_at_300_k_j_per_k_and_mole_of_atoms": 42.5, "zero_point_energy_mev_per_atom": 24.0}, "vibrations": {"method": "Our sums over the same harmonic r²SCAN+rVV10 modes and Allen–Feldman diffusivities of our DFT code, with the cells pooled. A participation ratio is 1 where all atoms share a mode's energy equally.", "known_error": "They weren't checked against measurements. In four cells of various glasses, VASP's wavenumbers agreed within about 5 cm⁻¹ (root mean square). So small a cell describes the lowest band poorly, and overstates a localised mode's participation ratio.", "columns": ["per cent of the modes", "their mean diffusivity in mm²/s", "per cent of the conductivity at 300 K", "their mean participation ratio at Γ", "per cent of the infrared intensity at Γ, by the Born charges of cell 3"], "by_wavenumber_per_cm": {"0 to 20": [1.6, 0.646, 8.6, 0.33, 0.1], "20 to 40": [7.9, 0.326, 21.9, 0.45, 2.3], "40 to 60": [12.2, 0.238, 24.6, 0.48, 5.6], "60 to 80": [12.9, 0.18, 19.7, 0.49, 5.6], "80 to 100": [10.6, 0.125, 11.1, 0.42, 8.4], "100 to 120": [6.5, 0.075, 4.1, 0.31, 5.9], "120 to 140": [6.0, 0.048, 2.4, 0.23, 4.7], "140 to 160": [7.4, 0.038, 2.3, 0.19, 7.7], "160 to 180": [6.8, 0.027, 1.5, 0.14, 10.6], "180 to 200": [6.5, 0.028, 1.4, 0.15, 6.9], "200 to 220": [6.4, 0.018, 0.9, 0.11, 14.0], "220 to 240": [5.1, 0.016, 0.6, 0.09, 6.6], "240 to 260": [5.0, 0.011, 0.4, 0.08, 10.5], "260 to 280": [3.7, 0.008, 0.2, 0.07, 7.7], "280 to 300": [1.3, 0.003, 0.0, 0.05, 3.5], "300 to 320": [0.1, 0.0, 0.0, 0.03, 0.0]}}, "run_times": ["r²SCAN+rVV10 relaxation, perturbation theory and Allen–Feldman sums in our DFT code, 5 runs (97 to 103 atoms): 818 to 1,086 s each on 16 vCPUs (AMD EPYC).", "r²SCAN+rVV10 relaxation, perturbation theory with a field and Allen–Feldman sums in our DFT code (97 atoms): 860 s on 16 vCPUs (AMD EPYC)."]}